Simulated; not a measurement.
{"material": "amorphous Si₄₈Al₃₂Y₂₀ oxide", "nominal_atomic_percent": {"Al": 11.68, "O": 63.5, "Si": 17.52, "Y": 7.3}, "how_its_cells_were_made": "The learned potential PET-MAD-S 1.6 cooled 6 melts of about 100 atoms (starting temperature 3700 to 4200 K) at 82 to 92 K/ps, with its pressure corrected to DFT's, to 45% of their starting temperature, and then to 300 K in a few ps. VASP, in r²SCAN+rVV10 without spin, then relaxed each glass's atoms and volume at 0 K. Springs kept the hot anions from pairing. So fast a quench leaves more disorder than a real glass has, and the composition may really crystallise or unmix.", "cells": 6, "density": {"method": "The volume that VASP's r²SCAN+rVV10 gave after the learned potential's quench.", "known_error": "It was 4% from the measured density (root mean square) in 45 oxide glasses and dense films.", "g_per_cm3": 3.14}, "thermal_conductivity": {"method": "Calculated by the harmonic theory of Allen and Feldman, in r²SCAN+rVV10 without spin, by our plane-wave PAW DFT code. That relaxed each cell's atoms again at its volume, to 0.003 eV/Å, and found its force constants by perturbation theory, at 500 eV and Γ. They were interpolated to 4×4×4 wavevectors, with the long-ranged forces of the Born charges. A mode's diffusivity sums its couplings to the others by the heat flux, and we gave that sum's delta function a Gaussian's standard deviation of 1.4 to 1.5 meV, which is four spacings of the lower half of the modes. The modes have Bose–Einstein statistics, and the structure is frozen at every temperature. Anharmonicity, the long free paths of sound waves, any electrons' heat and a film's interfaces are left out.", "known_error": "It usually reads low, and it failed its check on films. For about 55 bulk oxide glasses at room temperature, it gave a median 0.8 of the measured value, and 0.65 to 1.1 for eight in ten. About a quarter of those were measured as diffusivities, which we multiplied by our own heat capacities. For 19 oxide and nitride films the median was 0.8 too, but that range was 0.5 to 1.6, and it predicted the changes between one laboratory's films no better than assuming none. In–Zn and In–Ga–Zn oxides read 0.45 to 0.75, and no oxide of Hf or Zr could be checked. Other temperatures are nearly unchecked, and the cold values can be much lower still, as Si₃N₄'s was at 100 K.", "numerical_tests": "In tests on three to fourteen oxide cells each, other k-points, a higher cutoff or HSE06 moved the value at 300 K by under 2%. Twice the atoms moved Al₂O₃'s by 2%, and SiO₂'s by −1 ± 8%. VASP's force constants, with our own sum, agreed within 3% in two cells.", "at_300_k_w_per_m_k": 0.844, "its_standard_error_over_the_cells": 0.02, "by_cell_at_300_k_w_per_m_k": {"1": 0.866, "2": 0.773, "3": 0.881, "4": 0.849, "5": 0.842, "6": 0.856}, "thermal_diffusivity_at_300_k_mm2_per_s": 0.416, "by_temperature_w_per_m_k": {"100 K": 0.416, "150 K": 0.581, "200 K": 0.697, "250 K": 0.782, "300 K": 0.844, "400 K": 0.928, "500 K": 0.979, "600 K": 1.01}}, "minimum_thermal_conductivity": {"method": "Cahill and Pohl's formula, for comparison, with the speeds of sound from Voigt's averages of VASP's r²SCAN+rVV10 elastic constants. For those a learned potential proposed how the ions follow a strain.", "known_error": "For about 75 oxides and nitrides, the value at 300 K was a median 1.0 times the measured one, and 0.7 to 1.6 for eight in ten. Such cells' Young's moduli average about a fifth under the measured ones, so the speeds are probably a tenth low.", "longitudinal_and_transverse_speeds_km_per_s": [5.83, 3.32], "at_300_k_w_per_m_k": 1.1, "at_high_temperature_w_per_m_k": 1.2}, "thermodynamics": {"method": "Our harmonic sums over the same r²SCAN+rVV10 modes of our DFT code, at constant volume.", "known_error": "They weren't checked against measurements. They leave out anharmonicity, expansion, the glass transition and the configurational entropy.", "heat_capacity_j_per_g_k": {"100 K": 0.235, "150 K": 0.369, "200 K": 0.481, "250 K": 0.573, "300 K": 0.647, "400 K": 0.755, "500 K": 0.825, "600 K": 0.871}, "vibrational_entropy_at_300_k_j_per_k_and_mole_of_atoms": 15.3, "zero_point_energy_mev_per_atom": 92.5}, "vibrations": {"method": "Our sums over the same harmonic r²SCAN+rVV10 modes and Allen–Feldman diffusivities of our DFT code, with the cells pooled. A participation ratio is 1 where all atoms share a mode's energy equally.", "known_error": "They weren't checked against measurements. In four cells of various glasses, VASP's wavenumbers agreed within about 5 cm⁻¹ (root mean square). So small a cell describes the lowest band poorly, and overstates a localised mode's participation ratio.", "columns": ["per cent of the modes", "their mean diffusivity in mm²/s", "per cent of the conductivity at 300 K", "their mean participation ratio at Γ", "per cent of the infrared intensity at Γ, by the Born charges of every cell"], "by_wavenumber_per_cm": {"0 to 100": [5.7, 0.81, 17.0, 0.28, 0.6], "100 to 200": [14.0, 0.571, 28.8, 0.38, 2.6], "200 to 300": [13.5, 0.432, 19.5, 0.45, 4.3], "300 to 400": [13.1, 0.354, 13.9, 0.45, 6.7], "400 to 500": [12.0, 0.312, 9.7, 0.43, 10.5], "500 to 600": [8.0, 0.244, 4.3, 0.34, 6.9], "600 to 700": [6.7, 0.234, 2.8, 0.29, 7.9], "700 to 800": [6.3, 0.183, 1.6, 0.23, 8.9], "800 to 900": [5.0, 0.122, 0.7, 0.12, 13.2], "900 to 1000": [6.1, 0.147, 0.7, 0.14, 16.2], "1000 to 1100": [6.0, 0.209, 0.8, 0.14, 13.2], "1100 to 1200": [3.1, 0.191, 0.3, 0.07, 7.8], "1200 to 1300": [0.4, 0.138, 0.0, 0.03, 1.1]}}, "dielectric_response": {"method": "Perturbation theory in r²SCAN+rVV10 by our DFT code, on a shifted 2×2×2 mesh, with the ions' part from the harmonic modes at Γ. One soft mode can dominate that part in a cell, so these are medians over every cell.", "known_error": "These weren't themselves checked against measurements. In 356 oxide cells both constants were a median 2% above those of a method in VASP, whose static constant erred by about 25% against measured oxides. That one was 1.6 to 1.8 times too high for five of nine films with much La or Zr, and only 0.4 to 0.6 of the four highest measured constants, those of Nb₂O₅, SrTa₂O₆, LaLuO₃ and a bismuth borate.", "electronic_dielectric_constant": 2.68, "static_dielectric_constant": 7.94, "mean_born_charges_e": {"Al": 2.73, "O": -1.79, "Si": 3.17, "Y": 3.58}}, "run_times": ["r²SCAN+rVV10 relaxation, perturbation theory with a field and Allen–Feldman sums in our DFT code, 6 runs (96 to 104 atoms): 327 to 512 s each on 16 vCPUs (AMD EPYC)."]}